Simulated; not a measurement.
{"film": "amorphous Ga₂O₃", "defect": "one added O", "series": "Added O atoms in amorphous Ga₂O₃, from site to site", "method": "Plane-wave PAW DFT in our DFT code, at the one k-point (¼, ¼, ¼) and at the film's own fixed lattice. r²SCAN found the structures, with the middle of a smooth cutoff at 330 eV in the searches and then at 540 eV. HSE06, DD-PBE0 and HISS are single points at those structures, at 510 eV. DD-PBE0 has 1/ε∞ = 0.307 of exact exchange, by the film's calculated ε∞, and HISS is a double range-separated hybrid. An even number of electrons was relaxed without spin, and then tested for a lower magnetic state in r²SCAN, but in the hybrids only at a peroxide's saddles with a narrow gap. \"HSE06, relaxed\" is no single point, but has each structure converged again in HSE06. At each charge DFT relaxed starting structures about the site. Where a first round of those gave a form of the wanted sort, with an even number of electrons, a learned potential proposed more. The lowest form of that sort was taken, which needn't be the lowest in the cell. Where hops were searched, it then settled, step by step, into any lower minimum that it reaches with its charge kept, either over less than 0.2 eV or, if that minimum is no hop away, by a way no higher than its lowest hop. The film wasn't annealed about it. At −2 the added O is an oxide ion like the rest, and is taken to be the one that is left over when all O are matched to the perfect film's sites by the least movement. At 0 two O are bonded, as a peroxide. The first starts lay within about 3.5 Å of the chosen O, and were followed wherever they relaxed to. The charge −1, which has one hole within 4.2 Å of the added O, was searched from their forms. A single hole counts as trapped if two atoms have at least 0.45 of its spin in r²SCAN, by Hirshfeld's moments. r²SCAN tends to spread a hole, and to distort the film too little about it. It may find none where a hybrid would, and the hybrids' single points may bind one too weakly. That, or a missed form, would make the correlation energy U too low. So a hole was also relaxed in HSE06 directly, with the metals pushed back from one O near the defect, and the spin set there. It began from r²SCAN's lowest minimum, or from the form with no hole, and r²SCAN's starts may include its result. In \"HSE06, relaxed\", levels and comparisons between sites take the lower of the two forms, unless that hole went over 4.2 Å away. Where it's over 0.1 eV the lower, those comparisons leave out the other methods' values that involve this charge, as a film's means always do. They leave out those values in every method where HSE06's hole didn't stay at the defect, and r²SCAN's lies over 0.2 eV above one that spread or went elsewhere. A formation energy has the Fermi level at the same method's conduction edge, counts O from ½O₂ at rest, and has Kumagai and Oba's correction for a charge's images. A level (q/q′) is the Fermi level at which those charges' lowest forms tie. Unless they say otherwise, levels are counted from the same method's conduction edge in the perfect cell, with its atoms at rest, so a positive one is in the band. The valence edge is that cell's highest filled level, and a level under it means that the holes would rather be in the band. Two charges' forms may lie at different places, and what is calculated from both then includes the energy of that move. The edges are from a 2×2×2 mesh through Γ. Electrons that spread over more than a quarter of the atoms are the band's, and give no value. Atoms' charges and spins, lengths and harmonic wavenumbers are r²SCAN's, the last with all but the defect's own atoms held. A free energy adds the ideal gases, those atoms' modes and an O₂'s spin states, less the chosen O's three modes for each O of the film that those atoms include or replace, and no other change in the film's vibrations or edges. To see whether the glass itself had relaxed, each of r²SCAN's forms was undone and relaxed, which can miss a gain. A form one hop away wasn't, and may include one. It's the end of a hop that was recorded, and others may end lower. In, Ga and Zn count as bonded to O, F or N within 2.65, 2.35 and 2.5 Å, and to Cl within 0.35 more. Two anions are bonded within 2.1 Å, or 2.3 with Cl. A metal's count of O leaves out an added O₂. Its bond to O is broken or made if it passes that length by 0.15 Å on both sides. Coordinates are in Å from the middle of the defect's anions, or from the O that has most of a lone hole, as are a form's distances to the chosen site and to other forms. The film's change leaves out any atom that is added or taken out, with its bonds.", "film's_making": "The film is modelled by 8 cubic, periodic and stoichiometric cells of 180 atoms, with no surface and no hydrogen of their own. A learned potential cooled each from a melt, at 10 K/ps from 1,900 to 700 K, at no pressure. r²SCAN relaxed the cells to zero pressure, though a cube keeps a shear stress of about 1 GPa, and aged them: it put a vacancy (neutral, and +2) or a proton at each O, or a hydride beside each metal atom, relaxed, undid that and relaxed again, and kept any form that was over 0.04 eV lower with no O–O or metal–metal bond. A wider search can still find lower ones. A sputtered or ALD film isn't made so, and its structure may differ.", "known_errors": "At 30 sites of ten such defects in three compositions, r²SCAN's search was repeated with up to twice the starts and other random shakes. Of their 55 forms, 51 kept their energy within 0.05 eV. The other four differed by 0.3 to 0.5 eV (20 to 35% of r²SCAN's mean gap), two each way, so a search can miss a lower form. In cells four times as large, relaxed again in r²SCAN at the lower cutoff and with no new search, 55 formation energies moved by 0.13 eV, and 39 levels by 0.12 (root mean squares; both about 9% of that gap). Those of charged added O, of two holes and of two trapped electrons moved by up to 0.5. At the same structures, 16 r²SCAN levels differed in VASP by 0.04 eV, and 47 formation energies by 0.08 (root mean squares; 3 and 6% of that gap). From each method's conduction edge, 27 two-electron levels of added O, and of N, F or Cl in an O's place, lay on average 0.60 eV higher in r²SCAN than in the RPA with G₀W₀'s edge, and 0.42 higher in HSE06 (20 and 14% of G₀W₀'s gap). DD-PBE0's and HISS's differed from the RPA's by 2 and 4% of it (root mean squares).", "lab_check": "No energy or level of this defect in an amorphous film was compared with a measurement, so those and their trends with composition are unchecked. We found no sound measured energy of a peroxide of In, Ga or Zn. In crystals, the enthalpies of making Li₂O₂, SrO₂ and BaO₂ from their metals' oxides and O₂ were compared with measured ones, at 298 K and with r²SCAN's harmonic modes. HSE06's were too high by 0.29 eV for each added O (a root mean square; 49% of their size), which misses our bar of 0.2 eV, DD-PBE0's by 49%, HISS's by 41% and r²SCAN's by 27%. HSE06's changes between metals were off by 17% of the measured changes, within our bar of 50%. HSE06's gap of amorphous InGaZnO₄ is 21% under measured ones, and DD-PBE0's and HISS's are 8 to 9% over.", "cell": {"atoms": "Ga72 O108", "side_Å": 12.74, "film's_density_g/cm³": 5.26}, "site": "cell 3, site 104, an O that was chosen at random, apart from its cell's others", "cell's_gap_eV": {"r²SCAN": 2.41, "HSE06": 3.58, "DD-PBE0": 4.88, "HISS": 4.64, "HSE06, relaxed": 3.61}, "calculated_static_permittivity_in_the_correction": 11.1, "charges": [{"charge": "0", "starting_structures": "51", "it_is": "a peroxide ion", "bonds": ["O–O at 1.460 Å"], "its_anions": [{"atom": "O", "its_metals_(and_how_many_O_each_has)": "Ga at 1.95 Å (4 O), Ga at 1.97 Å (5 O)", "Bader_charge_e": -0.69}, {"atom": "O", "its_metals_(and_how_many_O_each_has)": "Ga at 1.91 Å (5 O), Ga at 2.03 Å (6 O)", "Bader_charge_e": -0.72}], "from_the_chosen_site_Å": 2.61, "film's_change": {"furthest_move": "O by 0.59 Å", "move_over_0.5_Å": "1 O and 1 Ga", "bonds_broken": "2 Ga–O"}, "atoms_within_3.5_Å_xyz": "O 0.24 -0.69 -0.04; O -0.24 0.69 0.04; Ga -1.39 -1.75 -0.08; Ga 0.73 1.56 1.43; Ga 1.00 -1.00 -1.82; Ga -1.54 1.12 -1.47; O -0.57 -0.25 -2.49; O -2.58 -0.51 -0.69; O 0.45 0.33 2.78; O 2.44 1.65 0.69; O -1.18 -2.21 1.72; O 1.77 -2.43 -0.84; O -0.05 2.34 -2.06; O -0.18 3.11 1.01; O 2.45 0.06 -2.21; O -2.28 1.21 2.13", "its_own_atoms'_wavenumbers_cm⁻¹": [926, 610, 488, 437, 321, 245], "formation_energy_eV": {"r²SCAN": 0.87, "HSE06": 1.02, "DD-PBE0": 0.98, "HISS": 0.88, "HSE06, relaxed": 1.01}, "to_add_for_a_free_energy_eV": {"against": "0.2 bar of O₂"}}, {"charge": "−1", "starting_structures": "15", "its_anions": [{"atom": "O", "its_metals_(and_how_many_O_each_has)": "Ga at 1.99 Å (6 O), Ga at 2.02 Å (6 O), Ga at 2.16 Å (6 O)", "Bader_charge_e": -0.93, "spin": 0.64}], "atoms_with_at_least_0.1_of_the_hole's_spin": [{"atom": "O", "its_metals_(and_how_many_O_each_has)": "Ga at 1.99 Å (6 O), Ga at 2.02 Å (6 O), Ga at 2.16 Å (6 O)", "Bader_charge_e": -0.93, "spin": 0.64, "is_the_defect's_own_atom": true}, {"atom": "O", "its_metals_(and_how_many_O_each_has)": "Ga at 1.83 Å (5 O), Ga at 1.84 Å (5 O), Ga at 2.00 Å (6 O)", "Bader_charge_e": -1.2, "spin": 0.23, "from_the_first_Å": 2.32, "is_the_defect's_own_atom": false}], "from_the_chosen_site_Å": 7.75, "film's_change": {"furthest_move": "O by 0.45 Å"}, "atoms_within_3.5_Å_xyz": "O 0.00 0.00 0.00; Ga 0.69 -1.38 1.25; Ga 1.04 -0.29 -1.71; Ga -0.95 1.16 1.56; O 2.04 0.98 -0.53; O -0.53 -0.43 2.49; Ga -1.60 1.42 -1.47; O 0.12 1.39 -2.21; O 2.01 -1.60 -0.47; O -0.88 -2.37 0.81; O -1.57 2.31 0.18; O -2.48 -0.29 -1.46; O 2.14 -0.19 1.97; O 0.67 2.16 2.05; O -0.02 -1.78 -2.50; Ga -2.06 -1.39 1.82; O -2.82 0.17 1.30; Ga 3.18 -0.11 0.41; Ga 1.67 2.52 -1.46; Ga -1.90 -1.83 -2.24", "formation_energy_eV": {"r²SCAN": -0.52, "HSE06": -0.32, "DD-PBE0": -0.85, "HISS": -0.71, "HSE06, relaxed": -0.34}, "of_which_the_images'_correction_in_r²SCAN_eV": 0.12, "the_hole_as_it_relaxed_in_HSE06_directly,_with_that_method's_lengths_and_spins": {"its_anions": [{"atom": "O", "its_metals_(and_how_many_O_each_has)": "Ga at 1.99 Å (6 O), Ga at 2.04 Å (6 O), Ga at 2.20 Å (6 O)", "spin": 0.73}], "atoms_with_at_least_0.1_of_the_hole's_spin": [{"atom": "O", "its_metals_(and_how_many_O_each_has)": "Ga at 1.99 Å (6 O), Ga at 2.04 Å (6 O), Ga at 2.20 Å (6 O)", "spin": 0.73, "is_the_defect's_own_atom": true}, {"atom": "O", "its_metals_(and_how_many_O_each_has)": "Ga at 1.82 Å (5 O), Ga at 1.83 Å (5 O), Ga at 1.99 Å (6 O)", "spin": 0.18, "from_the_first_Å": 2.32, "is_the_defect's_own_atom": false}], "from_the_chosen_site_Å": 7.74, "from_the_other_charges'_forms_Å": {"0": 5.8, "−2": 0.3}, "film's_change": {"furthest_move": "O by 0.44 Å"}, "formation_energy_eV": {"HSE06, relaxed": -0.34}}}, {"charge": "−2", "starting_structures": "48", "it_is": "an oxide ion", "its_anions": [{"atom": "O", "its_metals_(and_how_many_O_each_has)": "Ga at 1.88 Å (6 O), Ga at 1.89 Å (6 O), Ga at 2.01 Å (6 O)", "Bader_charge_e": -1.34}], "from_the_chosen_site_Å": 7.89, "film's_change": {"furthest_move": "Ga by 1.12 Å", "move_over_0.5_Å": "2 Ga and 2 O", "bonds_broken": "2 Ga–O", "bonds_made": "3 Ga–O"}, "atoms_within_3.5_Å_xyz": "O 0.00 0.00 0.00; Ga 0.82 -1.39 0.95; Ga -0.81 1.16 1.26; Ga 1.07 -0.15 -1.70; O -0.32 -0.64 2.54; O 2.14 -1.51 -0.63; O -0.75 -2.48 0.76; Ga -1.54 1.52 -1.64; O 0.20 1.47 -2.28; O 2.36 1.07 -0.86; O -1.49 2.40 0.00; O -2.62 0.17 1.13; O 2.29 -0.11 1.74; O -0.01 -1.62 -2.38; Ga -1.97 -1.43 1.63; O 0.77 2.20 1.85; O -2.48 -0.15 -1.70; Ga 3.33 -0.02 0.18", "its_own_atoms'_wavenumbers_cm⁻¹": [592, 551, 339], "highest_filled_Kohn–Sham_level,_where_it's_over_the_valence_edge_and_lies_at_the_defect,_from_the_conduction_edge_eV": {"r²SCAN": -1.67, "HSE06": -2.84, "DD-PBE0": -4.14, "HISS": -3.92, "HSE06, relaxed": -2.87}, "formation_energy_eV": {"r²SCAN": -2.12, "HSE06": -2.35, "DD-PBE0": -3.44, "HISS": -3.26, "HSE06, relaxed": -2.4}, "of_which_the_images'_correction_in_r²SCAN_eV": 0.48, "to_add_for_a_free_energy_eV": {"against": "0.2 bar of O₂", "100 °C": 0.4}}], "between_the_charges'_forms_in_r²SCAN_Å": {"0 and −1": 5.8, "0 and −2": 5.9, "−1 and −2": 0.3}, "levels_from_the_conduction_edge_eV": {"(0/−2)": {"r²SCAN": -1.5, "HSE06": -1.69, "DD-PBE0": -2.21, "HISS": -2.07, "HSE06, relaxed": -1.71}, "(0/−1)": {"r²SCAN": -1.4, "HSE06": -1.34, "DD-PBE0": -1.82, "HISS": -1.59, "HSE06, relaxed": -1.35}, "(−1/−2)": {"r²SCAN": -1.6, "HSE06": -2.04, "DD-PBE0": -2.59, "HISS": -2.55, "HSE06, relaxed": -2.06}}, "those_levels_over_the_valence_edge_eV": {"(0/−2)": {"r²SCAN": 0.91, "HSE06": 1.89, "DD-PBE0": 2.67, "HISS": 2.58, "HSE06, relaxed": 1.9}, "(0/−1)": {"r²SCAN": 1.01, "HSE06": 2.24, "DD-PBE0": 3.05, "HISS": 3.06, "HSE06, relaxed": 2.26}, "(−1/−2)": {"r²SCAN": 0.81, "HSE06": 1.54, "DD-PBE0": 2.29, "HISS": 2.09, "HSE06, relaxed": 1.55}}, "correlation_energy_U,_the_second_electron's_level_less_the_first's_eV": {"r²SCAN": -0.2, "HSE06": -0.7, "DD-PBE0": -0.76, "HISS": -0.96, "HSE06, relaxed": -0.71}, "stablest_of_these_charges_at_the_conduction_edge,_before_any_hop": {"r²SCAN": "−2", "HSE06": "−2", "DD-PBE0": "−2", "HISS": "−2", "HSE06, relaxed": "−2"}, "those_methods_agree_on_it": true, "notes": ["At charge −2, this is the form into which it settled while its hops were searched, 0.11 eV under the first search's lowest in r²SCAN.", "At charge −2, the film doesn't go back once the defect is undone, but in r²SCAN stays 0.78 eV over where it began."], "note_on_the_runs": "A run of rough relaxations has up to four, with the time of all and the steps of the longest.", "run_times": ["rough r²SCAN relaxations of a search, in our DFT code, 47 runs (180 to 181 atoms): 96 to 2,269 s each on 4 vCPUs (AMD EPYC, Intel Xeon).", "relaxations with a learned potential, and not DFT, 2 runs (181 atoms): 7 to 10 s each on one shared H100.", "r²SCAN relaxation and single point, in our DFT code, 8 runs (180 to 181 atoms): 139 to 772 s each on 8 vCPUs (AMD EPYC, Intel Xeon).", "single points in HSE06, DD-PBE0, HISS, with the search for lower states, in our DFT code, 5 runs (181 atoms): 37 to 119 s each on one H100.", "HSE06 relaxation and single point, in our DFT code, 7 runs (181 atoms): 21 to 55 s each on one H100.", "r²SCAN force constants by finite differences, in our DFT code, 4 runs (180 to 181 atoms): 187 to 432 s each on 8 vCPUs (AMD EPYC).", "the molecule O₂ in each method, in our DFT code (2 atoms): 46 s on one H200.", "rough r²SCAN relaxations of a search, in our DFT code (180 atoms): 42 s on 8 vCPUs (AMD EPYC).", "single points in HSE06, DD-PBE0, HISS, with the search for lower states, in our DFT code (180 atoms): 44 s on one H200.", "HSE06 relaxation and single point, in our DFT code (180 atoms): 22 s on one H200.", "single points in r²SCAN, HSE06, DD-PBE0, HISS, with the search for lower states, in our DFT code (180 atoms): 117 s on one H200.", "single points in HSE06, with the search for lower states, in our DFT code (180 atoms): 40 s on one H200."]}